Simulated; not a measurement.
{"formula": "TiNb2Sn", "space_group": "P4_2/mmc", "property": "magnetic ordering temperature, exchange couplings and magnons", "method": {"name": "r²SCAN linear response, with a classical Monte Carlo", "program": "The DFT code and UppASD 6.0.2"}, "notes": ["The spins are turned slightly, with all the electrons free to relax, and the energy is mapped on E = −Σ J e·e over pairs of unit vectors, so a positive J favours parallel spins.", "The Curie–Weiss temperature is much rougher than an ordering temperature, and can have the wrong sign where couplings compete.", "A coupling's neighbours are the number of such pairs that an atom of its first site has, on average.", "The values leave out spin–orbit coupling.", "The remaining notes are on the crystal's structure and ground state.", "r²SCAN can give a metal moments that are too large, or that the real one lacks, and can choose the wrong order."], "caution": "Some of these results are doubtful; see the notes after them.", "values": {"curie_temperature_K": 131, "mean_field_temperature_K": 298, "curie_weiss_temperature_K": 298, "model_keeps_the_order": true, "magnon_bandwidth_meV": 299, "mean_spins_with_what_they_induce_μB": {"Ti": 1.29}, "chief_couplings": [{"pair": "Ti–Ti", "distance_Å": 2.67, "neighbours": 2, "J_meV": 35.8}, {"pair": "Ti–Ti", "distance_Å": 5.27, "neighbours": 4, "J_meV": 1.4}, {"pair": "Ti–Ti", "distance_Å": 5.33, "neighbours": 2, "J_meV": -5.4}, {"pair": "Ti–Ti", "distance_Å": 5.9, "neighbours": 4, "J_meV": 6.0}, {"pair": "Ti–Ti", "distance_Å": 5.9, "neighbours": 4, "J_meV": -1.3}, {"pair": "Ti–Ti", "distance_Å": 7.49, "neighbours": 8, "J_meV": -1.0}, {"pair": "Ti–Ti", "distance_Å": 9.16, "neighbours": 8, "J_meV": -1.1}]}, "structure": {"cell": {"a": 5.265, "c": 5.332}, "sites": [["Ti", "2e", 0, 0, 0.25], ["Nb", "4k", 0.2496, 0.5, 0.5], ["Sn", "2c", 0, 0.5, 0]], "relaxed_in": "r²SCAN", "starting_structure": "a calculated one from the Open Quantum Materials Database"}, "ground_state": {"method": "r²SCAN", "program": "dft", "energy_above_hull_meV_per_atom": 44, "magnetic_order": "ferromagnetic"}, "notes_on_the_results": {"notes": ["In this calculation it is a metal. The moment on Nb (0.16 μB) counts as induced, and not as a spin. Induced moments are by Hirshfeld's partitioning.", "All of one atom's couplings add up to: Ti +77.2 meV. The model fades them out between 12 and 24 Å, and each sum is of the faded ones, though the chief couplings are given whole.", "In the model this order is stable against every small turn, so no spiral, canting or other order lies lower.", "Couplings that oppose this order cancel 34% of those that favour it. The Monte Carlo's figure is sensitive to errors in that share.", "The magnons are from linear spin-wave theory without anisotropy, and the stiffness D of ħω = Dq² is 99 meV Å², the geometric mean of three principal values that run from 26 to 190. That is an exchange stiffness A of 0.69 pJ/m. But the long waves depend too much on distant couplings for that to be given as a value. The higher magnons would be broadened by the electrons' spin flips.", "The response is on a k-mesh of 686 points, with a smearing of 0.1 eV.", "A metal's distant couplings converge slowly. In our test on 142 metals of up to 16 atoms, by the force theorem, a k-mesh 1.5 times as fine, with the couplings faded out by 36 Å, changed the mean-field temperature by a median 1%. It changed those stiffnesses and magnon speeds that we would give as values by a median 3%, and one in ten by over 14%, and it reversed the order's stability against small turns in 9 of the metals.", "The remaining notes are on the crystal's structure and ground state.", "Another structure of this formula, one from OQMD in space group Ama2, lies 6 meV per atom below the crystal."]}, "run_times": {"this_property": ["r²SCAN single point (8 atoms, 5×5×5 k-mesh, spin-polarised, light settings): 10 s on 4 vCPUs (Intel Xeon).", "r²SCAN single point with exchange couplings (8 atoms, 686 k-points, spin-polarised): 7.3 min on 8 vCPUs (Intel Xeon).", "UppASD, classical Heisenberg Monte Carlo temperature scan with the model's ground state and spin waves (2 spins and 790 couplings per cell, supercells of some thousands of spins): 6.2 min on 2 vCPUs (Intel Xeon).", "Together these used 72 vCPU-minutes."]}}